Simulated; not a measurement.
{"formula": "CuInP2S6", "space_group": "Cc", "property": "orbital make-up of the electronic states", "method": {"name": "r²SCAN+rVV10, with Löwdin's projections of the states", "program": "our DFT code", "known_error": "In our tests on 61 crystals, our DFT code and VASP agreed within 0.05 eV on a centre and 1 point on a share nine times in ten, but another choice of orbitals often changes a share by 10 to 60% of itself, and typically moves a centre by 0.1 eV, or by 0.3 for an early metal's d and 0.7 for a metal's p."}, "notes": ["Our DFT code projects the states on free atoms' orbitals, made orthogonal by Löwdin's method, and our own script averages over energy, so counts and shares are approximate.", "A shell's centre is the mean energy of the middle 80% of its filled states, over all its element's atoms, and its marks are the means around their 10% and 90% points. Its count includes its share of the bonds, so a formally empty shell has one too.", "The shares of the highest filled and the lowest empty state are means over any states that are degenerate with them. Those within 0.3 eV can differ, since a flatter band nearby can outweigh that state.", "The rest of the states lies in shells that aren't named, such as most elements' outer s, or in no orbital, as between the atoms. Most metals' empty p shells aren't projected on, so their neighbours' counts and shares take in part of that weight.", "These states are calculated without spin–orbit coupling, which would split In 5p.", "The remaining notes are on the crystal's structure and ground state.", "r²SCAN+rVV10 puts Cu's and Ag's filled d levels too high, so such a compound's gap is typically 0.6 to 1.1 eV too narrow, and can close."], "values": {"filled_shells": {"Cu 3d": {"electrons_per_atom": 9.7, "centre_eV": -1.24, "lower_mark_eV": -3.0, "upper_mark_eV": -0.4}, "In 5s": {"electrons_per_atom": 1.0, "centre_eV": -6.26, "lower_mark_eV": -12.4, "upper_mark_eV": -2.8}, "In 5p": {"electrons_per_atom": 1.6, "centre_eV": null, "lower_mark_eV": null, "upper_mark_eV": -1.7}, "P 3p": {"electrons_per_atom": 2.9, "centre_eV": null, "lower_mark_eV": null, "upper_mark_eV": -2.6}, "S 3p": {"electrons_per_atom": 4.5, "centre_eV": -2.87, "lower_mark_eV": -6.5, "upper_mark_eV": -0.6}}, "shares_within_0.3_eV_of_the_valence_band_top_percent": {"S 3p": 61, "Cu 3d": 33, "P 3p": 2, "In 5p": 1, "the rest": 4}, "shares_within_0.3_eV_of_the_conduction_band_bottom_percent": {"In 5s": 36, "S 3p": 29, "P 3p": 4, "In 5p": 1, "Cu 3d": 1, "the rest": 28}, "shares_of_the_highest_filled_state_percent": {"S 3p": 53, "Cu 3d": 42, "the rest": 4}, "shares_of_the_lowest_empty_state_percent": {"In 5s": 37, "S 3p": 24, "P 3p": 5, "In 5p": 1, "the rest": 32}}, "structure": {"cell": {"a": 6.092, "b": 10.552, "c": 13.259, "beta": 98.86}, "sites": [["Cu", "4a", 0, 0.0852, 0], ["In", "4a", 0.0405, 0.2483, 0.6358], ["P", "4a", 0.0101, 0.418, 0.0356], ["P", "4a", 0.0626, 0.4172, 0.206], ["S", "4a", 0.1343, 0.4137, 0.4914], ["S", "4a", 0.1741, 0.0971, 0.4891], ["S", "4a", 0.1786, 0.2659, 0.9888], ["S", "4a", 0.396, 0.4245, 0.2485], ["S", "4a", 0.4016, 0.073, 0.2442], ["S", "4a", 0.4282, 0.2469, 0.7451]], "relaxed_in": "r²SCAN+rVV10", "starting_structure": "a calculated one from the Open Quantum Materials Database"}, "ground_state": {"method": "r²SCAN+rVV10", "program": "our DFT code", "energy_above_hull_meV_per_atom": 1, "magnetic_order": "none"}, "notes_on_the_results": {"notes": ["Part of In 5p lies far down, among the s bands, which pull its lower mark down to −14.6 eV, and can pull its centre too, which comes out at −6.29 eV, so neither is given as a value.", "Part of P 3p lies far down, among the s bands, which pull its lower mark down to −13.5 eV, and can pull its centre too, which comes out at −7.27 eV, so neither is given as a value.", "Energies are from the valence-band top, and states are counted down to −12 eV, or −17 for In 5s, In 5p, P 3p and S 3p. A shell may have gaps between its marks, so its centre is a mean and needn't be a level. Weight in a distant band can pull a mark far out, and the centre too."]}, "run_times": {"this_property": ["Our DFT code, r²SCAN+rVV10 single point with density of states (20 atoms, 75 k-points, 605-point k-mesh for the density of states): 87 s on 16 vCPUs (AMD EPYC)."]}}